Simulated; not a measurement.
{"formula": "C14H13Cl2NO2S", "space_group": "P-1", "property": "band gap", "method": {"name": "HSE06, without phonons or spin–orbit coupling, but for the values that name the coupling", "program": "dft", "known_error": "In our tests on crystals of molecules or rare-gas atoms, HSE06's gap was 2 to 4.6 eV narrower than our G₀W₀'s and 3.8 narrower than one measured band gap, though 0.3 above one edge of absorption."}, "notes": ["Coordinates of k are in the reciprocal axes of the conventional cell."], "structure": {"cell": {"a": 8.069, "b": 8.228, "c": 10.402, "alpha": 86.15, "beta": 88.26, "gamma": 85.66}, "sites": [["C", "2i", 0.0281, 0.2822, 0.0947], ["C", "2i", 0.0639, 0.0316, 0.8339], ["C", "2i", 0.1008, 0.0055, 0.1669], ["C", "2i", 0.1491, 0.1606, 0.1305], ["C", "2i", 0.1393, 0.7488, 0.9046], ["C", "2i", 0.1846, 0.6778, 0.5786], ["C", "2i", 0.183, 0.9073, 0.8688], ["C", "2i", 0.2392, 0.173, 0.5434], ["C", "2i", 0.2879, 0.369, 0.3529], ["C", "2i", 0.3659, 0.6608, 0.6096], ["C", "2i", 0.3521, 0.2681, 0.4554], ["C", "2i", 0.3935, 0.4478, 0.2668], ["C", "2i", 0.4351, 0.5676, 0.7159], ["C", "2i", 0.4767, 0.7424, 0.5273], ["H", "2i", 0.0634, 0.4039, 0.0659], ["H", "2i", 0.0991, 0.1544, 0.8098], ["H", "2i", 0.1091, 0.7386, 0.6527], ["H", "2i", 0.1363, 0.5586, 0.5708], ["H", "2i", 0.1675, 0.7489, 0.4872], ["H", "2i", 0.1462, 0.2545, 0.5902], ["H", "2i", 0.155, 0.3832, 0.3383], ["H", "2i", 0.2787, 0.1857, 0.1277], ["H", "2i", 0.1718, 0.0909, 0.4889], ["H", "2i", 0.3081, 0.1001, 0.6182], ["H", "2i", 0.3637, 0.6592, 0.9817], ["H", "2i", 0.3433, 0.5202, 0.1844], ["H", "2i", 0.4263, 0.8174, 0.4457], ["O", "2i", 0.1633, 0.4262, 0.7923], ["O", "2i", 0.4215, 0.361, 0.9166], ["N", "2i", 0.2596, 0.6217, 0.9421], ["S", "2i", 0.3145, 0.4765, 0.8416], ["Cl", "2i", 0.2507, 0.8511, 0.2112], ["Cl", "2i", 0.3882, 0.9532, 0.8694]], "relaxed_in": "r²SCAN+rVV10", "starting_structure": "a measured one from the Crystallography Open Database"}, "values": {"band_gap_eV": 4.48, "gap_type": "indirect, but nearly direct", "valence_top_at": "zone-boundary point k = (0.5, 0, 0.5)", "conduction_bottom_at": "zone-boundary point k = (0.5, 0, 0)", "least_direct_gap_eV": 4.5, "least_direct_gap_at": "zone-boundary point k = (0.5, 0, 0.5)", "band_gap_with_spin_orbit_eV": 4.48}, "ground_state": {"method": "r²SCAN+rVV10", "program": "dft", "energy_above_hull_meV_per_atom": 249, "band_gap_eV": 3.71, "magnetic_order": "none"}, "notes_on_the_results": {"notes": ["Spin–orbit coupling doesn't change the gap in r²SCAN on this structure, and so is taken not to change HSE06's.", "The remaining notes are on the crystal's structure and ground state.", "Its volume ends 7% smaller than in the measured structure from which it began. The calculation leaves out thermal and zero-point expansion."]}, "run_times": {"this_property": ["HSE06 single point with band energies (66 atoms, 8 k-points, bands at 4 k-points): 30 s on 32 vCPUs (Intel Xeon).", "r²SCAN single point, 2 runs (66 atoms): 17 s (18 k-points) and 29 s (64 k-points) on 16 vCPUs.", "r²SCAN single point with band energies, 2 runs (66 atoms, 18 k-points): 16 s (bands at 16 k-points) and 22 s (bands at 64 k-points) on 16 vCPUs (AMD EPYC).", "r²SCAN+SOC single point with band energies (66 atoms, 18 k-points, with a search for the band edges over many further k-points): 53 s on 16 vCPUs (Intel Xeon).", "Together these used 53 vCPU-minutes.", "Of these, the runs added for a study of the band edges with spin–orbit coupling (methods run: r²SCAN, r²SCAN+SOC) used 37 vCPU-minutes.", "A calculation may also rest on runs that weren't added for it."]}}